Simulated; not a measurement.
{"formula": "CaMnB2O5", "space_group": "P2_1/c", "property": "dielectric response", "method": {"name": "r²SCAN+U (U = 1.7 eV on Mn) finite displacements for the vibrations and the Born charges, by forces and Berry phases, and HSE06 perturbation theory for the electronic permittivity, at 0 K, in its magnetic order", "program": "dft", "known_error": "In our tests of this method on magnetic insulators in which HSE06 gave a value, most of them with a U, the electronic permittivity was typically 5% from the measured one (12 crystals, whose mean errors reached 10%), and the static one typically 7% (15, many measured at room temperature, whose mean errors reached 21%)."}, "notes": ["Perturbation theory here doesn't take r²SCAN with spin, so the electronic permittivity is HSE06's, on the same structure.", "The indices and the reflectance, at normal incidence, hold well below the gap and above the vibrations, and the polarisability is by Clausius and Mossotti's relation. A single permittivity is a mean over directions, and the single index and the reflectance follow from the mean electronic permittivity. The principal indices are listed lowest first, and the birefringence is their spread.", "Tensors have x along a and y in the plane of a and b, and a Born tensor is that of the atom at its site's listed position, with a row for each direction of the field. An element's sites are numbered in the structure's order.", "The listed frequencies are harmonic, at Γ and transverse, with each degenerate set given once. Stability away from Γ wasn't calculated.", "The remaining notes are on the crystal's structure and ground state.", "In our tests on oxides of divalent Mn or Ni, the gap in r²SCAN with a U was mostly too narrow, by up to 1.8 eV.", "r²SCAN+U can choose the wrong magnetic order, or give one to a crystal that really has none."], "values": {"static_permittivity": 9.17, "electronic_permittivity": 2.96, "ionic_permittivity": 6.21, "refractive_index": 1.72, "principal_refractive_indices": [1.694, 1.723, 1.742], "birefringence": 0.048, "reflectance_below_the_gap": 0.07, "electronic_polarisability_Å3_per_formula_unit": 9.23, "static_permittivity_tensor": [[9.71, 0, -0.54], [0, 8.46, 0], [-0.54, 0, 9.32]], "electronic_permittivity_tensor": [[3.01, 0, 0.03], [0, 2.87, 0], [0.03, 0, 3.0]], "born_charges_e": [{"site": "Ca1", "mean": 2.43, "tensor": [[2.4, 0.02, 0.05], [0.05, 2.5, 0.02], [0.06, 0.01, 2.4]]}, {"site": "Ca2", "mean": 2.42, "tensor": [[2.4, 0.01, 0.06], [-0.04, 2.46, 0.03], [0.07, 0.06, 2.4]]}, {"site": "Mn1", "mean": 2.35, "tensor": [[2.42, 0.14, -0.09], [-0.05, 2.33, 0.01], [-0.12, -0.11, 2.31]]}, {"site": "Mn2", "mean": 2.38, "tensor": [[2.42, -0.13, -0.07], [-0.07, 2.41, 0.04], [-0.11, -0.04, 2.32]]}, {"site": "B1", "mean": 2.09, "tensor": [[2.5, -0.78, 0.27], [-0.73, 1.16, 0.17], [0.11, 0.16, 2.62]]}, {"site": "B2", "mean": 2.14, "tensor": [[2.54, -0.34, 0.38], [-0.34, 1.75, 1.03], [0.58, 0.98, 2.13]]}, {"site": "B3", "mean": 2.1, "tensor": [[2.54, -0.36, 0.4], [-0.39, 1.75, 1.02], [0.54, 1.06, 2.01]]}, {"site": "B4", "mean": 2.11, "tensor": [[2.49, 0.93, 0.17], [0.76, 1.2, 0.01], [0.06, 0.08, 2.65]]}, {"site": "O1", "mean": -1.71, "tensor": [[-2.1, 0.06, -0.64], [0.05, -0.89, -0.16], [-0.61, -0.14, -2.15]]}, {"site": "O2", "mean": -1.79, "tensor": [[-2.11, 0.28, 0.23], [0.29, -1.51, -0.28], [0.21, -0.24, -1.75]]}, {"site": "O3", "mean": -1.85, "tensor": [[-2.49, -0.38, -0.28], [-0.35, -1.52, 0], [-0.26, -0.03, -1.54]]}, {"site": "O4", "mean": -1.85, "tensor": [[-1.36, -0.08, -0.09], [-0.08, -1.95, -0.34], [-0.18, -0.36, -2.26]]}, {"site": "O5", "mean": -1.83, "tensor": [[-1.78, 0.35, 0.14], [0.48, -1.91, -0.13], [0.17, -0.11, -1.79]]}, {"site": "O6", "mean": -1.83, "tensor": [[-1.72, 0.37, 0.2], [0.35, -1.97, -0.14], [0.2, -0.15, -1.8]]}, {"site": "O7", "mean": -1.84, "tensor": [[-1.42, -0.07, -0.1], [-0.18, -1.93, -0.34], [-0.15, -0.33, -2.17]]}, {"site": "O8", "mean": -1.84, "tensor": [[-2.44, 0.4, -0.25], [0.42, -1.61, -0.03], [-0.24, 0, -1.48]]}, {"site": "O9", "mean": -1.8, "tensor": [[-2.19, -0.29, 0.25], [-0.27, -1.37, 0.23], [0.27, 0.26, -1.84]]}, {"site": "O10", "mean": -1.69, "tensor": [[-2.1, -0.09, -0.62], [-0.02, -0.9, -0.18], [-0.61, -0.28, -2.07]]}], "infrared_active_frequencies_cm-1": [74, 90, 104, 105, 113, 115, 121, 129, 132, 147, 148, 153, 155, 156, 157, 166, 168, 172, 181, 185, 189, 193, 195, 196, 205, 210, 210, 217, 223, 224, 226, 241, 247, 247, 252, 252, 265, 267, 269, 277, 279, 284, 287, 294, 294, 302, 308, 309, 313, 323, 330, 346, 351, 357, 398, 403, 435, 450, 452, 456, 456, 469, 474, 501, 501, 606, 609, 613, 615, 623, 623, 653, 655, 698, 701, 709, 726, 735, 743, 749, 750, 836, 840, 843, 847, 981, 982, 989, 991, 1159, 1161, 1168, 1200, 1278, 1278, 1283, 1285, 1314, 1320, 1324, 1340, 1345, 1376, 1385, 1448], "permittivity_that_each_adds": [0.03, 0.0, 0.04, 0.21, 0.27, 0.12, 0.02, 0.11, 0.0, 0.0, 0.14, 0.01, 0.18, 0.02, 0.0, 0.13, 0.02, 0.02, 0.32, 0.17, 0.05, 0.2, 0.07, 0.06, 0.04, 0.31, 0.01, 0.01, 0.2, 0.15, 0.24, 0.02, 0.51, 0.02, 0.04, 0.29, 0.21, 0.08, 0.15, 0.03, 0.15, 0.0, 0.1, 0.22, 0.04, 0.05, 0.13, 0.0, 0.01, 0.02, 0.0, 0.04, 0.1, 0.06, 0.0, 0.0, 0.0, 0.0, 0.0, 0.0, 0.01, 0.0, 0.0, 0.01, 0.0, 0.05, 0.0, 0.0, 0.02, 0.01, 0.0, 0.01, 0.01, 0.04, 0.02, 0.01, 0.0, 0.03, 0.02, 0.0, 0.0, 0.0, 0.0, 0.01, 0.0, 0.0, 0.0, 0.0, 0.0, 0.23, 0.0, 0.0, 0.0, 0.01, 0.0, 0.04, 0.01, 0.02, 0.05, 0.04, 0.02, 0.01, 0.08, 0.0, 0.0], "other_optical_frequencies_cm-1": [70, 75, 79, 100, 104, 120, 120, 122, 128, 138, 140, 149, 151, 157, 159, 165, 166, 172, 173, 178, 178, 186, 187, 191, 192, 195, 204, 210, 212, 215, 221, 226, 227, 228, 240, 242, 247, 249, 253, 260, 269, 271, 275, 276, 288, 289, 294, 300, 303, 314, 321, 324, 332, 337, 340, 352, 353, 391, 409, 425, 445, 450, 468, 469, 472, 473, 498, 498, 607, 608, 618, 619, 628, 630, 650, 654, 710, 714, 728, 733, 739, 741, 752, 759, 832, 836, 839, 844, 978, 981, 988, 989, 1159, 1163, 1163, 1194, 1290, 1295, 1299, 1310, 1312, 1323, 1328, 1340, 1363, 1367, 1373, 1397], "highest_polar_longitudinal_frequency_cm-1": 1464}, "structure": {"cell": {"a": 12.429, "b": 11.401, "c": 5.655, "beta": 102.37}, "sites": [["Ca", "4e", 0.0881, 0.1274, 0.1491], ["Ca", "4e", 0.4066, 0.6178, 0.3753], ["Mn", "4e", 0.2372, 0.6284, 0.7493], ["Mn", "4e", 0.2648, 0.129, 0.7538], ["B", "4e", 0.0104, 0.6193, 0.8506], ["B", "4e", 0.1715, 0.6234, 0.1995], ["B", "4e", 0.3296, 0.1145, 0.2907], ["B", "4e", 0.4918, 0.1254, 0.6285], ["O", "4e", 0.0565, 0.6264, 0.1024], ["O", "4e", 0.0658, 0.5752, 0.6889], ["O", "4e", 0.092, 0.1658, 0.724], ["O", "4e", 0.2138, 0.6952, 0.3879], ["O", "4e", 0.2391, 0.5522, 0.1032], ["O", "4e", 0.2677, 0.19, 0.3935], ["O", "4e", 0.2802, 0.0434, 0.1049], ["O", "4e", 0.408, 0.6774, 0.8095], ["O", "4e", 0.438, 0.0874, 0.7997], ["O", "4e", 0.4445, 0.1117, 0.3778]], "relaxed_in": "r²SCAN+U (U = 1.7 eV on Mn)", "starting_structure": "a calculated one from the Materials Project"}, "ground_state": {"method": "r²SCAN+U", "program": "dft", "energy_above_hull_meV_per_atom": 0, "magnetic_order": "antiferromagnetic"}, "notes_on_the_results": {"notes": ["Of the 6.21 that the ions add to the mean permittivity, 0.51 comes from the vibration at 247 cm⁻¹ (kinetic energy 43% O, 32% Mn and 20% Ca). The lowest vibration that adds 0.1 or more is at 105 cm⁻¹ (55% Ca, 28% O and 11% Mn), and adds 0.21. The polar vibrations' mean frequency, weighted by what each adds and taken over inverse squares, is 198 cm⁻¹. That leaves out those under 105 cm⁻¹, which together add only 0.08.", "The lowest optical vibration's kinetic energy is 45% O and 41% Mn, and the highest one's 70% B and 29% O.", "The structure's symmetry forbids piezoelectricity.", "For comparison, the crystal was relaxed again and calculated wholly in PBEsol, with a U of 3.9 eV on Mn. Its volume there is 0.5% smaller. Its gap on the k-mesh is then 3.75 eV. That gives a mean electronic permittivity of 3.27 and a static one of 9.96, with the lowest vibration at 67 cm⁻¹. That relaxation, and any run in PBEsol with phonons or Berry phases, count in this record's times, but not in its values."]}, "run_times": {"this_property": ["r²SCAN+U finite-difference Γ-point phonons with their ground state (72 atoms, 16 k-points, spin-polarised): 3.4 h on 16 vCPUs (Intel Xeon).", "r²SCAN+U single point with Berry-phase polarisation, 109 runs (72 atoms, 16 k-points, spin-polarised): 23 s to 1.9 min each on 16 vCPUs, summing to 1.8 h.", "HSE06 single point (72 atoms, 4 k-points, spin-polarised): 41 s on 16 vCPUs (AMD EPYC).", "HSE06 DFPT permittivity and Born charges with their ground state (72 atoms, 4 k-points, further k-points of its own for the field's response, spin-polarised): 30 min on 32 vCPUs (Intel Xeon).", "PBEsol+U single point (72 atoms, 16 k-points, spin-polarised): 39 s on 4 vCPUs (AMD EPYC 9R45).", "PBEsol+U single point (72 atoms, 48 k-points, spin-polarised): 47 s on 16 vCPUs (AMD EPYC).", "PBEsol+U relaxation (72 atoms, 16 k-points, spin-polarised, 6 steps): 54 s on 16 vCPUs (AMD EPYC).", "PBEsol+U single point with band energies, 2 runs (72 atoms, 48 k-points, spin-polarised): 2.3 min (bands at 33 k-points) and 4.0 min (bands at 91 k-points) on 16 vCPUs (Intel Xeon).", "PBEsol+U DFPT Γ-point phonons, permittivity and Born charges with their ground state (72 atoms, 16 k-points, further k-points of its own for the field's response, spin-polarised): 49 min on 16 vCPUs (Intel Xeon).", "Together these used 114 vCPU-hours."]}}